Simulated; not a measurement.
{"formula": "Sr3Cu4Ga4", "space_group": "I-43m", "property": "Bader charges", "method": {"name": "r²SCAN, with Bader's analysis of the density", "program": "our DFT code", "known_error": "In our tests on over 100 crystals, our DFT code's and VASP's mean charges of an element differed by 0.01 e in the median, and by about 0.3 e at most, in perchlorates, where our DFT code's match a calculation with all the electrons."}, "notes": ["A Bader charge is not an oxidation state: in a salt it's usually smaller, and in an alloy it also counts how the atoms share the space.", "Our own script averages the atoms' charges, and gives any maximum of the density on a bond between two like atoms of a non-metal or metalloid to those atoms.", "Electrons between the atoms, as in an electride, count as an atom's unless the density has a maximum there."], "structure": {"cell": {"a": 7.686}, "sites": [["Sr", "6b", 0, 0.5, 0.5], ["Cu", "8c", 0.1219, 0.1219, 0.1219], ["Ga", "8c", 0.3025, 0.3025, 0.3025]], "relaxed_in": "r²SCAN", "starting_structure": "a calculated one from the Alexandria database"}, "values": {"mean_charges_e": {"Sr": 1.31, "Cu": -0.44, "Ga": -0.55}, "mean_basin_volumes_Å3": {"Sr": 19.7, "Cu": 17.1, "Ga": 24.9}}, "ground_state": {"method": "r²SCAN", "program": "our DFT code", "energy_above_hull_meV_per_atom": 69, "magnetic_order": "none"}, "run_times": {"this_property": ["Our DFT code, r²SCAN single point with Bader charges (11 atoms, 8×8×8 k-mesh): 48 s on 4 vCPUs (Intel Xeon)."]}}